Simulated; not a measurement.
{"formula": "Ag2TeO4", "space_group": "Fddd", "property": "Bader charges", "method": {"name": "r²SCAN, with Bader's analysis of the density", "program": "our DFT code", "known_error": "In our tests on over 100 crystals, our DFT code's and VASP's mean charges of an element differed by 0.01 e in the median, and by about 0.3 e at most, in perchlorates, where our DFT code's match a calculation with all the electrons."}, "notes": ["A Bader charge is not an oxidation state: in a salt it's usually smaller, and in an alloy it also counts how the atoms share the space.", "Our own script averages the atoms' charges, and gives any maximum of the density on a bond between two like atoms of a non-metal or metalloid to those atoms.", "Electrons between the atoms, as in an electride, count as an atom's unless the density has a maximum there.", "The values leave out spin–orbit coupling.", "The remaining notes are on the crystal's structure and ground state.", "A real form can lie above another if it is made at high pressure or temperature. DFT can also misrank two forms, as r²SCAN puts rutile above anatase, and hcp Co above bcc.", "r²SCAN puts Cu's and Ag's filled d levels too high, so such a compound's gap is typically 0.8 to 1.5 eV too narrow, and can close."], "values": {"mean_charges_e": {"Ag": 0.73, "Te": 3.07, "O": -1.13}, "mean_basin_volumes_Å3": {"Ag": 18.7, "Te": 12.8, "O": 14.4}}, "structure": {"origin_choice": 2, "cell": {"a": 6.518, "b": 10.221, "c": 12.961}, "sites": [["Ag", "16f", 0.125, 0.4706, 0.125], ["Te", "8a", 0.125, 0.125, 0.125], ["O", "32h", 0.0336, 0.2655, 0.4538]], "relaxed_in": "r²SCAN", "starting_structure": "a calculated one from the Alexandria database"}, "ground_state": {"method": "r²SCAN", "program": "our DFT code", "energy_above_hull_meV_per_atom": 120, "magnetic_order": "none"}, "notes_on_the_results": {"notes": ["The remaining notes are on the crystal's structure and ground state.", "The crystal lies 120 meV per atom above another structure of this formula, one from the Materials Project in space group C2/c.", "Spin–orbit coupling takes the ground state's density of states at the Fermi level from 0.04 to 0.07 per eV per atom."]}, "run_times": {"this_property": ["Our DFT code, r²SCAN single point with Bader charges (14 atoms, 432 k-points): 14 s on 16 vCPUs (Intel Xeon)."]}}